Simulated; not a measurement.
{"formula": "CaLaCoFeO6", "space_group": "Pc", "property": "electric field gradients and quadrupole couplings", "method": {"name": "r²SCAN+U (U = 2.3 eV on Co and 2.5 eV on Fe)", "program": "dft", "known_error": "In our tests on 74 crystals, none a known magnet or with a U, 83 quadrupole couplings lay typically 10% from the measured ones, but small ones can be far off, and in four salts with nearly degenerate d orbitals Fe's Mössbauer splittings were mostly 1.6 to 3 times too large."}, "notes": ["The gradients are for atoms at rest. Vzz is the tensor's principal value of largest size. A coupling is the size of eQVzz/h, for the isotope's tabulated quadrupole moment Q (Stone, IAEA, INDC(NDS)-0833, 2021). A site's number counts its element's sites in the structure's order.", "The gradients are those of the magnetic state, whose order, uneven filling of the orbitals or slight distortion can give a site a gradient or an asymmetry that the structure's symmetry forbids. Where it makes a site's atoms differ, the largest is given. An NQR line leaves out the hyperfine field of that order, which would split it.", "The remaining notes are on the crystal's structure and ground state.", "In our tests on oxides, the gap in r²SCAN with a U missed measured ones by 0.5 eV on average, and was about as often too wide as too narrow.", "r²SCAN+U can choose the wrong magnetic order, or give one to a crystal that really has none."], "caution": "The crystal's structure or ground state is in some doubt; see the notes after the results.", "values": {"sites": {"Ca": {"Vzz_1e21_V_per_m2": -1.94, "asymmetry": 0.48, "isotope": "43Ca", "quadrupole_coupling_size_MHz": 1.91, "highest_NQR_line_MHz": 0.401}, "La": {"Vzz_1e21_V_per_m2": -9.25, "asymmetry": 0.54, "isotope": "139La", "quadrupole_coupling_size_MHz": 46.1, "highest_NQR_line_MHz": 9.57}, "Co": {"Vzz_1e21_V_per_m2": 12.0, "asymmetry": 0.05, "Vzz_axis": "at 54° to its shortest bond (to O)", "isotope": "59Co", "quadrupole_coupling_size_MHz": 122, "highest_NQR_line_MHz": 26.1}, "Fe": {"Vzz_1e21_V_per_m2": -0.21, "asymmetry": 0.62}, "O1": {"Vzz_1e21_V_per_m2": 10.5, "asymmetry": 0.03, "isotope": "17O", "quadrupole_coupling_size_MHz": 6.52, "highest_NQR_line_MHz": 1.95}, "O2": {"Vzz_1e21_V_per_m2": 10.5, "asymmetry": 0.24, "isotope": "17O", "quadrupole_coupling_size_MHz": 6.48, "highest_NQR_line_MHz": 1.92}, "O3": {"Vzz_1e21_V_per_m2": 10.6, "asymmetry": 0.04, "isotope": "17O", "quadrupole_coupling_size_MHz": 6.55, "highest_NQR_line_MHz": 1.96}, "O4": {"Vzz_1e21_V_per_m2": 10.4, "asymmetry": 0.23, "isotope": "17O", "quadrupole_coupling_size_MHz": 6.45, "highest_NQR_line_MHz": 1.91}, "O5": {"Vzz_1e21_V_per_m2": 10.5, "asymmetry": 0.05, "isotope": "17O", "quadrupole_coupling_size_MHz": 6.52, "highest_NQR_line_MHz": 1.95}, "O6": {"Vzz_1e21_V_per_m2": 10.4, "asymmetry": 0.25, "isotope": "17O", "quadrupole_coupling_size_MHz": 6.47, "highest_NQR_line_MHz": 1.92}}}, "structure": {"cell": {"a": 5.405, "b": 5.401, "c": 9.337, "beta": 125.3}, "sites": [["Ca", "2a", 0, 0.2177, 0], ["La", "2a", 0.4889, 0.2695, 0.4996], ["Co", "2a", 0.2425, 0.2502, 0.7498], ["Fe", "2a", 0.7419, 0.2511, 0.249], ["O", "2a", 0.052, 0.0218, 0.2802], ["O", "2a", 0.4198, 0.4724, 0.2135], ["O", "2a", 0.482, 0.028, 0.7188], ["O", "2a", 0.5573, 0.2579, -0.0048], ["O", "2a", 0.9389, 0.2381, 0.5037], ["O", "2a", 1.0023, 0.4648, 0.7863]], "relaxed_in": "r²SCAN+U (U = 2.3 eV on Co and 2.5 eV on Fe)", "starting_structure": "a calculated one from the Materials Project"}, "ground_state": {"method": "r²SCAN+U", "program": "dft", "energy_above_hull_meV_per_atom": 19, "magnetic_order": "ferromagnetic"}, "notes_on_the_results": {"notes": ["Among the atoms of Co, Vzz lies along 2 different directions.", "By Löwdin's projections, Co's d orbitals hold 7.06 electrons, and dxy + dx²−y² − (dxz + dyz)/2 − dz² is +0.40, with z along the axis of Vzz. These counts move charge from anions to cations, so they compare only between sites with like neighbours, and to about 0.03 electron. A positive imbalance makes Vzz more positive, but uneven p orbitals, which aren't counted, often outweigh it.", "The remaining notes are on the crystal's structure and ground state.", "The electrons with a U may settle in several states, and this is the lowest that a search found in this cell."]}, "run_times": {"this_property": ["r²SCAN+U single point with electric field gradients (20 atoms, 200 k-points, spin-polarised): 78 s on 16 vCPUs (AMD EPYC).", "r²SCAN+U single point (20 atoms, 200 k-points, spin-polarised): 94 s on 16 vCPUs (AMD EPYC).", "Together these used 46 vCPU-minutes."]}}